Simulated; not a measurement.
{"formula": "C28H34CuN4O6", "space_group": "P-1", "property": "band gap", "method": {"name": "HSE06, without phonons or spin–orbit coupling", "program": "dft", "known_error": "In our tests on nine magnetic oxides of copper, HSE06's gap was always wider than the measured one, by 1.4 eV on average."}, "notes": ["The least direct gap is taken within one spin.", "Excitations within a partly filled d shell can absorb light far below this gap.", "Coordinates of k are in the reciprocal axes of the conventional cell.", "The remaining notes are on the crystal's structure and ground state.", "r²SCAN binds monovalent Cu in oxides too weakly against divalent Cu and the metal, by about 0.1 eV for each Cu atom in our test against measurement. So it makes Cu₂O unstable against CuO and Cu, though the real one is stable.", "r²SCAN+rVV10 can choose the wrong magnetic order, or give one to a crystal that really has none."], "caution": "The crystal's structure or ground state is in some doubt; see the notes after the results.", "structure": {"cell": {"a": 7.521, "b": 9.254, "c": 11.025, "alpha": 75.28, "beta": 75.46, "gamma": 65.44}, "sites": [["N", "2i", 0.0318, 0.1685, 0.0618], ["N", "2i", 0.186, 0.2147, 0.0067], ["H", "2i", -0.0638, 0.4659, 0.7737], ["H", "2i", 0.2584, 0.2369, 0.3668], ["H", "2i", 0.2456, 0.1146, 0.5954], ["H", "2i", 0.1845, 0.4343, 0.7639], ["H", "2i", 0.3044, 0.4995, 0.0669], ["H", "2i", 0.2788, 0.1759, 0.9254], ["H", "2i", 0.2155, 0.8406, 0.6685], ["H", "2i", 0.3201, 0.8115, 0.8035], ["H", "2i", 0.3684, 0.5879, 0.3317], ["H", "2i", 0.3542, 0.4606, 0.5596], ["H", "2i", 0.4878, 0.3081, 0.0407], ["H", "2i", 0.3907, 0.8963, 0.3825], ["H", "2i", 0.361, 0.4387, 0.918], ["H", "2i", 0.3534, 0.6438, 0.7376], ["H", "2i", 0.2899, 0.0291, 0.2475], ["H", "2i", 0.4262, 0.7953, 0.185], ["H", "2i", 0.4756, -0.0085, 0.7275], ["Cu", "1a", 0, 0, 0], ["C", "2i", -0.0266, 0.6455, 0.8389], ["C", "2i", 0.1204, 0.2743, 0.4329], ["C", "2i", 0.1139, 0.2053, 0.5603], ["C", "2i", 0.0729, 0.8166, 0.2166], ["C", "2i", 0.063, 0.7459, 0.3542], ["C", "2i", 0.0668, 0.7475, 0.8432], ["C", "2i", 0.0479, 0.6053, 0.6119], ["C", "2i", 0.0392, 0.5283, 0.7501], ["C", "2i", 0.1882, 0.3267, 0.0634], ["C", "2i", 0.2318, 0.6264, 0.3986], ["C", "2i", 0.2238, 0.5564, 0.5259], ["C", "2i", 0.2491, 0.762, 0.7591], ["C", "2i", 0.3431, 0.3969, 0.0206], ["C", "2i", 0.4274, 0.9442, 0.2816], ["O", "2i", 0.0894, 0.0903, 0.8233], ["O", "2i", 0.2371, 0.7841, 0.1435], ["O", "2i", 0.4711, 0.1815, 0.7914]], "relaxed_in": "r²SCAN+rVV10", "starting_structure": "a measured one from the Crystallography Open Database"}, "values": {"band_gap_eV": 3.89, "gap_type": "indirect, but nearly direct", "valence_top_at": "zone-boundary point k = (0.5, 0.5, 0.5)", "conduction_bottom_at": "zone-boundary point k = (0.5, 0.5, 0)", "least_direct_gap_eV": 3.92, "least_direct_gap_at": "zone-boundary point k = (0.5, 0.5, 0.5)", "sizes_of_the_largest_moments_within_atomic_spheres_μB": {"Cu": 0.73}}, "ground_state": {"method": "r²SCAN+rVV10", "program": "dft", "energy_above_hull_meV_per_atom": 166, "band_gap_eV": 1.94, "magnetic_order": "ferromagnetic", "kind_of_order_is_decided_in_this_method": false}, "notes_on_the_results": {"notes": ["At their nearest, the two edges' k-points lie 0.30 Å⁻¹ apart.", "Both edges belong to the minority spin.", "The remaining notes are on the crystal's structure and ground state.", "The crystal's relaxation moved far from the starting structure.", "Its volume ends 6% smaller and its cell's a ends 6% shorter than in the measured structure from which it began. The calculation leaves out thermal and zero-point expansion.", "The magnetic order is undecided, since the lowest states are too close to rank with confidence. The spins lie 7.5 Å or more apart and hardly couple, so they would be paramagnetic at all but the lowest temperatures."]}, "run_times": {"this_property": ["HSE06 single point with band energies (73 atoms, 12 k-points, bands at 7 k-points, spin-polarised): 89 s on 32 vCPUs (AMD EPYC)."]}}